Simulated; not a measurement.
{"property": "binding of a point defect to a dislocation", "host": "CdTe", "host_structure": "zinc-blende", "dislocation": "Frank partial of interstitial type", "burgers_vector": "1/3⟨111⟩, 3.79 Å long", "line": "⟨110⟩", "fault_plane": "{111}", "core": "Te core", "form": "a bonding that the learned potential proposed", "defect": "As in place of Te", "series": ["Substitutes for Te, and its vacancy, at the Frank partial of interstitial type (Te core) in CdTe, by defect", "As in place of Te at the dislocations of CdTe, by dislocation"], "definition": "The defect's energy in the perfect crystal less that at its best place found at the core, each over the same cell without it, so that a positive value means attraction. The defect is defined by the atoms added and removed, and may take any shape. The main value has the Fermi level at the middle of each method's own gap, and on each side the charge that HSE06 makes stable there, among those found. The cores' own bands keep their filling.", "cell": "A periodic cell of 624 atoms, 18.5 Å long along the line, has two straight dislocations of opposite sign, joined by a ribbon of extrinsic stacking fault. Each lies 24 Å from the nearest other, and the cell was strained to cancel its mean stress, except along the line. The two cores are chemically unlike, and can carry opposite charges, which shifts each one's electrostatic potential. One dislocation takes the defect.", "method": "Plane-wave PAW DFT in our DFT code, at 0 K, with no vibrations or spin–orbit coupling. Every run has a cutoff of 330 eV (the middle of its fade, and below the program's default for many elements), with our DFT code's larger frozen core for Cd and Te, and Gaussian smearing of 0.01 eV. r²SCAN relaxed the structures, at its own lattice. The values in HSE06 and a dielectric-dependent r²SCAN hybrid (13.3% exact exchange, which is 1/ε∞ in r²SCAN) are single points on those. Each supercell's energy follows our DFT code's search for lower electronic states, magnetic ones included. The reference is a perfect supercell of 576 atoms with the same length along the line. Forces are under 0.02 eV/Å, at the k-point (¼, ¼, ¼). Charged cells have Kumagai and Oba's correction, with r²SCAN's static permittivity (a mean of 10.7), and the two cells are aligned by the potential at the atoms farthest from the cores. A charge counts only where our own test finds its carriers bound to the defect, and not spread through the cell or along a core. A carrier that only a hybrid's own relaxation would trap is missed.", "search": "At the core the learned potential PET-MAD made 68 relaxations, from unlike sites and from random leaps. At each charge of the main search another learned potential relaxed 48 starts. DFT relaxed 17 structures: the lowest of those and some sites picked for their strain or bonding, and at other charges its own lowest and some with a bond opened. The perfect crystal was searched likewise, with 6 in DFT.", "known_errors": "This kind of calculation missed its small check against measurements. In Si, r²SCAN binds neutral O 44% and neutral B 90% more strongly than measured, and neutral Au 53% more weakly, though measurements average over sites. A weaker check of sites, mostly against images of nitride alloys, passed with 9 of 10: in eight cases in GaN, AlN and diamond (four from one experiment) r²SCAN puts the solute on the observed side of the core, as its size alone would, and in GaN it picks the dislocation that gathers more Al, but not the one that gathers more Mg. Binding energies in other hosts, and the charge levels, are unchecked. In 15 repeats, a cell with 1.8 times the atoms changed r²SCAN's binding by 0.025 eV (3%) on average, and by up to 0.08 eV (20%) for a charged dopant in GaAs. In 5, a longer line changed it by 0.016 eV (1%) on average. In 29 random cases, two searches from different seeds, one twice as wide and neither with exchanges of atoms, gave main values within 0.05 eV in 25. For a vacancy and an interstitial in SiC they differed by 0.6 and 0.7 eV (19 and 66%). In 6 cases the energy at some charge differed by over 0.1 eV, so the other charges and the levels are less sure. On 67 bindings in 14 semiconductors, r²SCAN in VASP differed by 0.024 eV (2%) on average, and at most by 0.18 eV (43%), for Cu in InP. That leaves out five in which VASP ended in another spin state, and those in which it gave no value. In 58 tests of r²SCAN, PBEsol and RPBE on small cells, these settings gave forces within 0.5% of those at 600 eV with the default cores.", "doubts": ["A charged defect's binding here includes the electrostatic potential of a charged line, which depends on the distance to the other core, and in a real crystal on its screening."], "charge": {"at_the_core": -1, "in_the_perfect_crystal": -1}, "binding_energy_eV": {"r²SCAN": 0.84, "HSE06": 0.9, "dielectric-dependent r²SCAN hybrid": 0.9}, "agreement": "All find attraction. They span 0.06 eV, or 7% of their mean size.", "by_charge": {"+1": {"r²SCAN at the core": "leaves holes in a band", "r²SCAN in the perfect crystal": "3 Cd + 1 Te at 2.61–2.70 Å, 0.0 μB, and metastable, as freeing carriers to a band gains 0.34 eV"}, "0": {"r²SCAN at the core": "2 Te + 1 Cd at 2.54–3.06 Å, 1.0 μB", "r²SCAN in the perfect crystal": "4 Cd at 2.59–2.60 Å, 1.0 μB", "binding_eV": {"r²SCAN": 1.14, "HSE06": 1.41}}, "−1": {"r²SCAN at the core": "2 Te + 1 Cd at 2.61–2.69 Å, 0.0 μB", "r²SCAN in the perfect crystal": "4 Cd at 2.58 Å, 0.0 μB", "binding_eV": {"r²SCAN": 0.84, "HSE06": 0.9}}}, "charge_levels": {"about": "Transitions between the charges that count, in eV above the perfect crystal's valence edge, so with no shallow, hydrogen-like ones. HSE06 has only the charges that r²SCAN makes stable, or nearly so, in or near its gap, at the core or in the crystal. The core's are given only within the window in which the clean core stays neutral, as judged by the clean array's bands and by opening or forming a bond to trap two carriers, with like trials of one.", "r²SCAN": {"crystal's_gap": 1.17, "in_the_perfect_crystal": {"0/−1": 0.08}, "window": [0.27, 1.13], "at_the_core": {"0/−1": 0.38}, "binding_eV_with_the_Fermi_level_at_the_window's_ends": [0.95, 0.84]}, "HSE06": {"crystal's_gap": 1.52, "in_the_perfect_crystal": {"+1/−1": 0.19}, "window": [0.33, 1.44], "at_the_core": {"0/−1": 0.62}, "binding_eV_with_the_Fermi_level_at_the_window's_ends": [1.19, 0.9]}}, "by_place": {"about": "r²SCAN's binding at each unlike place that it relaxed, with the charge −1 there and in the perfect crystal.", "columns": ["x from the core's middle (Å)", "y", "the clean site's volume (% over the crystal's)", "nearest atoms", "binding (eV)"], "rows": [[-0.4, 1.4, 20.7, "2 Te + 1 Cd at 2.61–2.69 Å", 0.84], [0.4, 3.9, 1.7, "1 Te + 3 Cd at 2.63–2.69 Å", 0.68], [-0.8, 1.1, 7.3, "1 Te + 2 Cd at 2.59–2.61 Å", 0.33], [-4.9, 0.6, -6.2, "4 Cd at 2.53–2.57 Å", 0.03], [-11.1, -10.8, 0.1, "4 Cd at 2.58 Å", 0.0, "between the dislocations"], [0.2, 3.2, 20.8, "3 Cd at 2.57–2.59 Å", -0.26], [1.8, -1.6, 11.9, "3 Cd at 2.51–2.63 Å", -0.28]]}, "structures_in_r²SCAN": {"about": "Of the main states. Atoms are given in Å from the guest, with z along the line, and at the core y normal to {111}. The crystal's nearest neighbours are 2.84 Å apart. A Löwdin charge depends on its basis, and suits only a comparison of the two places.", "clean_core": {"period_ang": 9.27, "in_9.27_ang_of_line": {"rings_of_3_4_5_or_7_atoms": {"4": 1, "5": 2, "7": 1}, "atoms_without_their_four_usual_neighbours": {"Cd bonded to 3 Te": 1, "Te bonded to 1 Cd and 2 Te": 1, "Te bonded to 2 Cd and 1 Te": 1, "Te bonded to 3 Cd": 3, "Te bonded to 3 Cd and 1 Te": 1}}, "shortest_and_longest_bonds_ang": {"Cd–Te": [2.69, 3.06], "Te–Te": [2.75, 2.81]}, "least_and_greatest_bond_angle_deg": [78, 152]}, "at_the_core": {"ang_from_the_core's_middle": 1.4, "side": "level with its middle", "clean_site's_Voronoi_volume_percent_over_the_crystal's": 20.7, "clean_site's_neighbours": {"Cd": 1, "Te": 2}, "electron's_potential_energy_at_the_clean_site_over_the_far_atoms'_eV": -1.31, "nearest_atoms": "2 Te + 1 Cd at 2.61–2.69 Å", "ang_off_its_site": 0.16, "host_atoms_that_moved_over_0.3_bonds": 0, "Lowdin_charge_e": -0.32, "moment_added_to_the_cell_muB": 0.0, "charge_correction_eV": 0.05, "atoms": ["As 0.00 0.00 0.00", "Te -0.42 -0.37 -2.55", "Te 0.74 2.50 -0.49", "Cd -2.48 0.35 0.98", "Te 2.33 -3.03 1.22", "Cd -0.64 -3.17 -2.45", "Cd -0.39 3.63 1.92", "Te -1.44 -3.95 0.04", "Cd -3.14 0.18 -3.02", "Cd 3.62 2.41 -0.62", "Te 0.67 1.99 3.91", "Cd -0.38 3.28 -3.10", "Te -4.45 -0.71 -0.73", "Te -3.14 3.04 1.62", "Te 2.41 -3.22 -2.90"]}, "in_the_perfect_crystal": {"nearest_atoms": "4 Cd at 2.58 Å", "ang_off_its_site": 0.01, "host_atoms_that_moved_over_0.3_bonds": 0, "Lowdin_charge_e": -1.41, "moment_added_to_the_cell_muB": 0.0, "charge_correction_eV": 0.06, "atoms": ["As 0.00 0.00 0.00", "Cd 2.43 0.85 0.00", "Cd -0.01 -2.58 -0.01", "Cd -1.21 0.86 -2.11", "Cd -1.21 0.86 2.11", "Te 1.32 -3.76 2.28", "Te -3.97 0.02 2.32", "Te -3.97 0.02 -2.32", "Te -1.33 3.74 -2.32", "Te 2.68 3.74 0.00", "Te -1.33 3.74 2.32", "Te 1.32 -3.77 -2.28", "Te -2.64 -3.77 0.00", "Te -0.01 0.02 4.60", "Te 3.99 0.02 2.28", "Te -0.02 0.02 -4.60", "Te 4.00 0.02 -2.28"]}}, "run_times": ["r²SCAN relaxation of the host alone in the dipole's cell, with a search for lower electronic states, in our DFT code (624 atoms): 90 s on one H100.", "a search of a defect's sites and shapes, with the learned potential PET-MAD, 2 runs (576 to 624 atoms): 234 to 246 s each on 16 vCPUs (AMD EPYC).", "r²SCAN relaxation of the defect in the dipole's cell, with a search for lower electronic states, in our DFT code, 17 runs (624 atoms): 91 to 530 s each on one H100.", "relaxations with a learned potential, and not DFT, 6 runs (576 to 624 atoms): 4 to 12 s each on one shared H100.", "HSE06 single point of the defect in the dipole's cell, with a search for lower electronic states, in our DFT code, 2 runs (624 atoms): 228 to 243 s each on one H100.", "HSE06 single point of the host alone in the dipole's cell, with a search for lower electronic states, in our DFT code (624 atoms): 216 s on one H100.", "r²SCAN relaxation of carriers that the clean core traps, in the dipole's cell, with a search for lower electronic states, in our DFT code, 10 runs (624 atoms): 137 to 560 s each on one H100.", "HSE06 single point of carriers that the clean core traps, in the dipole's cell, with a search for lower electronic states, in our DFT code, 3 runs (624 atoms): 194 to 217 s each on one H100.", "dielectric-dependent r²SCAN hybrid single point of the defect in the dipole's cell, with a search for lower electronic states, in our DFT code (624 atoms): 345 s on one H100.", "dielectric-dependent r²SCAN hybrid single point of the host alone in the dipole's cell, with a search for lower electronic states, in our DFT code (624 atoms): 301 s on one H100.", "r²SCAN relaxation of the host alone in the perfect supercell, with a search for lower electronic states, in our DFT code (576 atoms): 61 s on one H100.", "r²SCAN relaxation of the defect in the perfect supercell, with a search for lower electronic states, in our DFT code, 6 runs (576 atoms): 77 to 216 s each on one H100.", "HSE06 single point of the defect in the perfect supercell, with a search for lower electronic states, in our DFT code, 3 runs (576 atoms): 187 to 231 s each on one H100.", "HSE06 single point of the host alone in the perfect supercell, with a search for lower electronic states, in our DFT code (576 atoms): 135 s on one H200.", "dielectric-dependent r²SCAN hybrid single point of the defect in the perfect supercell, with a search for lower electronic states, in our DFT code (576 atoms): 286 s on one H100.", "dielectric-dependent r²SCAN hybrid single point of the host alone in the perfect supercell, with a search for lower electronic states, in our DFT code (576 atoms): 201 s on one H200."]}